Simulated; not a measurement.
{"formula": "YPt3O6", "space_group": "Cmmm", "property": "optical response and colour of a metal", "method": {"name": "r²SCAN", "program": "dft", "known_error": "In our tests on 21 metals, its reflectance near 633 nm missed the measured one by 4 percentage points in the median, but by 19 to 28 in copper, TiN and AuAl₂, and in an earlier test by 38 in VN."}, "notes": ["The spectrum is that of independent particles, without local fields or spin–orbit coupling. The free electrons' damping isn't calculated, but taken as 0.1 eV. The transitions between bands are smeared by 0.1 eV, and their lifetimes, which would smooth peaks and dips, are left out.", "A reflectance is a flat surface's at normal incidence, and the colour is that of its mirror reflection in daylight. They and ε are means over polarisations. The film is free-standing and has that mean ε, and the sunlight is AM1.5G. The sphere is far smaller than the wavelength, and a value for a range is a mean over photon energy. The dip is the lowest clear local minimum from 390 to 750 nm, and its place is only rough.", "These are the figures of the magnetic order that is given, and can change much with that order. The plasma energy and colour can be far off if the moments are false.", "The lowest plasmon is taken as the first energy at which ε₁ rises through zero with an ε₂ under 2, or under 5 if that zero is sharp. The strongest peak of energy loss can lie far higher.", "The remaining notes are on the crystal's structure and ground state.", "Without a U, r²SCAN can turn an insulating oxide or halide with moments into a metal.", "r²SCAN can give a metal moments that are too large, or that the real one lacks, and can choose the wrong order."], "values": {"unscreened_plasma_energy_of_free_electrons_eV": 2.14, "least_unscreened_plasma_energy_over_polarisations_eV": 0.95, "polarisation_of_plasmon_and_onset": "along c", "lowest_plasmon_eV": 0.91, "interband_onset_eV": null, "width_of_clear_window_above_plasmon_eV": 0.02, "reflectance_percent": {"450 nm": 32, "550 nm": 31, "633 nm": 34, "650 nm": 33}, "permittivity_at_633_nm": {"ε1": 9.0, "ε2": 6.5}, "dip_in_reflectance": {"wavelength_nm": 510, "reflectance_percent": 26}, "interband_ε2": {"0.5 eV": 0.2, "0.75 eV": 0.21, "1 eV": 0.91, "1.25 eV": 6.8, "1.5 eV": 4.3, "2 eV": 6.7, "3 eV": 7.0, "5 eV": 5.6}, "colour_CIELAB": {"L*": 62, "a*": 6, "b*": 0, "C*": 6}, "sunlight_absorbed_by_an_opaque_piece_percent": 69, "daylight_through_a_10_nm_film_percent": 52, "width_of_hyperbolic_range_eV": 0.42, "absorption_of_a_small_sphere_in_water_um2_per_um3": {"400 to 700 nm": 12, "700 to 1350 nm": 4.4}, "mean_interband_ε2_from_800_to_2500_nm": 2.7}, "structure": {"cell": {"a": 7.041, "b": 10.041, "c": 3.477}, "sites": [["Y", "2a", 0, 0, 0], ["Pt", "2b", 0.5, 0, 0], ["Pt", "4f", 0.25, 0.25, 0.5], ["O", "4j", 0, 0.1505, 0.5], ["O", "8p", 0.2107, 0.3683, 0]], "relaxed_in": "r²SCAN", "starting_structure": "a calculated one from the Alexandria database"}, "ground_state": {"method": "r²SCAN", "program": "dft", "energy_above_hull_meV_per_atom": 107, "magnetic_order": "ferromagnetic", "kind_of_order_is_decided_in_this_method": false}, "notes_on_the_results": {"notes": ["The free electrons' plasma energy is 2.14 eV (1.0 along a, 1.2 along b and 3.4 along c). The plasmon is given for light polarised along c, where the crystal conducts best. With the transitions between bands, the lowest plasmon lies at 0.91 eV, where that polarisation's ε₁ rises through zero and ε₂, with the free electrons' part, is 2.4. With such a loss a zero counts only if its width is under a fifth of its energy, and this one's width is 0.10 eV, which depends on the assumed damping. By axis, the lowest plasmons are: none under 8 eV (a zero at 0.39 eV is too damped) along a, none under 8 eV (a zero at 0.44 eV is too damped) along b and 0.91 eV along c.", "Up to 8 eV, the mean ε₂ of the transitions between bands has 5 peaks, of which the lowest in energy and the most prominent are 6.9 at 1.3 eV, 7.5 at 2.8 eV, 7.2 at 3.9 eV and 6.4 at 5.3 eV. For light polarised along c, the ε₂ of the transitions between bands is already over 1 at 0.3 eV, the lowest energy that is looked at, so no onset is given. But it falls under 1 higher up. Counting only energies below 5 eV, it stays there longest from 0.42 eV, and that stretch ends at 0.93 eV. It stays under 1 from the plasmon up to 0.93 eV, which is a clear window of 0.02 eV, less than the transitions are smeared by.", "At 633 nm, depending on the polarisation, it reflects 30% along a, 35% along b and 36% along c, a contrast of 6 points.", "Between 0.5 and 5 eV, a small sphere of it in water absorbs with its most prominent peak at 4.12 eV, where its cross-section for each volume is 36 μm² per μm³ and ε is 1.4 + 3.8i for the polarisation that absorbs most. The sphere's plasmon needs ε₁ near −3.5 and a small ε₂.", "From 0.43 eV to 0.85 eV the crystal is hyperbolic: ε₁ is negative for one polarisation and positive for another, and in both larger in size than ε₂. The loss matters least at 0.54 eV, where ε is 4.6 + 0.59i along a, 4.1 + 1.1i along b and −29 + 7.0i along c. Its lower end is set by the positive ε₁, and just beyond it ε is 1.2 + 1.7i along a. Its upper end is set by the negative ε₁, and just beyond it ε is −2.2 + 2.5i along c."]}, "run_times": {"this_property": ["r²SCAN single point with independent-particle optics (10 atoms, 686 k-points, 112 bands, k·p interpolation between the k-points, spin-polarised): 88 s on 16 vCPUs (Intel Xeon)."]}}